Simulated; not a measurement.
{"formula": "BaZn2In2", "space_group": "I4/mmm", "property": "relaxed structure and formation energy", "method": {"name": "r²SCAN", "program": "dft", "known_error": "On alloys and other crystals with few anions or none in our tests, it missed measured formation enthalpies by 0.05 eV per atom and volumes by 1.5% on average. Its competing phases and elements may have used any of our builds. Put on one zero, their energies agreed within 0.13 meV per atom in nine of ten, but about one magnetic run in fifty ended in another state."}, "notes": ["A learned potential took the relaxation's first steps, and DFT finished it. No distortion of lower symmetry was looked for, except any that an order of spins or orbitals brings, so the crystal may be unstable against one.", "The hull is built from a list of measured and predicted phases of these elements, in the same method. Most of those were relaxed by a learned potential and then loosely by DFT, which in a few left the potential's cell as it was.", "The states at the Fermi level are averaged over about 0.1 eV.", "The formation energy is relative to bcc Ba, hcp Zn and tetragonal In."], "structure": {"cell": {"a": 4.743, "c": 11.498}, "sites": [["Ba", "2a", 0, 0, 0], ["Zn", "4d", 0, 0.5, 0.25], ["In", "4e", 0, 0, 0.3718]], "relaxed_in": "r²SCAN", "before_relaxation": {"source": "a calculated one from the Open Quantum Materials Database", "space_group": "I4/mmm", "cell": {"a": 4.78, "c": 11.638}, "sites": [["Ba", "2a", 0, 0, 0], ["Zn", "4d", 0, 0.5, 0.25], ["In", "4e", 0, 0, 0.373]]}}, "values": {"formation_energy_eV_per_atom": -0.377, "energy_above_hull_meV_per_atom": 68, "cohesive_energy_eV_per_atom": 2.33, "band_gap_eV": 0.0, "states_at_fermi_level_per_eV_per_atom": 0.4, "unenhanced_sommerfeld_coefficient_mJ_per_K2_per_mol_of_atoms": 0.95, "density_g_per_cm3": 6.39, "volume_Å3_per_atom": 25.86, "magnetic_order": "none", "dimensions_of_bonding": 3, "is_polar": false, "nearest_neighbours_Å": {"Zn–In": 2.75, "Ba–In": 3.66}, "neighbours": {"Ba": "8 In at 3.66 Å and 8 Zn at 3.73 Å", "Zn": "4 In at 2.75 Å, 4 Zn at 3.35 Å and 4 Ba at 3.73 Å", "In": "4 Zn at 2.75 Å, 1 In at 2.95 Å and 4 Ba at 3.66 Å"}, "lowest_mixture_of_other_formulas": [{"formula": "BaZn13", "space_group": "Fm-3c", "share_of_atoms": 0.373, "formation_energy_eV_per_atom": -0.216, "structure_is_from": "the Materials Project"}, {"formula": "BaIn2", "space_group": "Imma", "share_of_atoms": 0.36, "formation_energy_eV_per_atom": -0.655, "structure_is_from": "the Materials Project"}, {"formula": "BaZnIn3", "space_group": "I4mm", "share_of_atoms": 0.267, "formation_energy_eV_per_atom": -0.479, "structure_is_from": "the Materials Project"}], "energy_above_that_mixture_meV_per_atom": 68}, "notes_on_the_results": {"notes": ["Another structure of this formula, one from OQMD in space group I4/mmm too but with its atoms arranged differently, lies 32 meV per atom below the crystal. That structure has a formation energy of −0.409 eV per atom and 25.1 Å³ per atom, and is listed with 5 atoms in its primitive cell. On its own mesh of k-points, that structure's gap is zero in r²SCAN.", "No lower state came from starting with parallel spins."]}, "run_times": {"relaxation_and_ground_state": ["The learned potential PET-MAD, first guess at the structure, which DFT may not use (5 atoms): 10 s on 4 vCPUs (AMD EPYC).", "r²SCAN single point, 5 runs (5 atoms): from 6 s (243 k-points, light settings) to 13 s (243 k-points, spin-polarised, light settings) on 4 vCPUs (Intel Xeon), summing to 50 s.", "r²SCAN relaxation (5 atoms, 288 k-points, 5 steps): 19 s on 4 vCPUs (Intel Xeon).", "r²SCAN relaxation (5 atoms, 864 k-points, 4 steps): 6 s on 16 vCPUs (Intel Xeon).", "r²SCAN single point with band energies (5 atoms, 400 k-points, bands at 153 k-points): 23 s on 4 vCPUs (Intel Xeon).", "Together these used 8.4 vCPU-minutes."]}}